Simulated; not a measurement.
{"formula": "MnCo2", "space_group": "Cmcm", "property": "magnetic ground state among collinear orders", "method": {"name": "r²SCAN", "program": "dft", "known_error": "On metals of V to Ni other than oxides and halides in our tests, it told rightly whether a magnet has a net moment or is an antiferromagnet in 82 of 96, made strong magnets' net moments 14% too large on average, and gave moments to 13 of 22 that have no magnetic order. Its competing phases and elements may have used any of our builds. Put on one zero, their energies agreed within 0.13 meV per atom in nine of ten, but about one magnetic run in fifty ended in another state."}, "notes": ["The moments are spins alone, and a site's is that within a sphere whose radius is about 0.4 of its atom's shortest bond.", "A label such as Co1 counts that element's sites, in the structure's order.", "Moments that are too large can reverse the polarisation's sign, as they do in iron.", "r²SCAN puts the magnetic metals Cr, Fe and Co too low in energy beside many of their compounds, so one that has been made can seem unstable, most of all where that element is among its competing phases.", "In our tests r²SCAN made most magnetic metals' net moments too large, a few by over half. A weak moment can be several times too large, and even a large one may not be real.", "r²SCAN's large moments on Mn made several metals' volumes over 5% too large in our tests."], "caution": "Some of these results are doubtful; see the notes after them.", "structure": {"cell": {"a": 2.849, "b": 12.211, "c": 4.041}, "sites": [["Mn", "4c", 0, 0.0811, 0.25], ["Co", "4c", 0, 0.4108, 0.25], ["Co", "4c", 0, 0.7544, 0.25]], "relaxed_in": "r²SCAN", "starting_structure": "a calculated one from the Alexandria database"}, "values": {"magnetic_order": "ferromagnetic", "kind_of_order_is_decided_in_this_method": true, "net_moment_μB_per_formula_unit": 7.04, "magnetisation_T": 2.33, "site_moments_μB": {"Mn": 3.36, "Co1": 1.85, "Co2": 2.09}, "spin_polarisation_at_fermi_level_percent": -34, "list_of_orders": [{"order": "parallel spins", "energy_meV_per_magnetic_atom": 0}, {"order": "spins opposed in none of the Co1–Co2 pairs at 2.38 Å, none of the Co1–Mn pairs at 2.47 Å, none of the Co2–Co2 pairs at 2.47 Å, all of the Co1–Mn pairs at 2.52 Å and none of the Co2–Mn pairs at 2.55 Å", "energy_meV_per_magnetic_atom": 118}, {"order": "spins opposed in none of the Co1–Co2 pairs at 2.38 Å, half of the Co1–Mn pairs at 2.47 Å, half of the Co2–Co2 pairs at 2.47 Å, none of the Co1–Mn pairs at 2.52 Å and none of the Co2–Mn pairs at 2.55 Å", "energy_meV_per_magnetic_atom": 190}, {"order": "spins opposed in all of the Co1–Co2 pairs at 2.38 Å, none of the Co1–Mn pairs at 2.47 Å, none of the Co2–Co2 pairs at 2.47 Å, none of the Co1–Mn pairs at 2.52 Å and all of the Co2–Mn pairs at 2.55 Å", "energy_meV_per_magnetic_atom": 244}]}, "ground_state": {"method": "r²SCAN", "program": "dft", "energy_above_hull_meV_per_atom": 16}, "notes_on_the_results": {"notes": ["By their coarse meshes of k-points, the list's energies can be several meV off.", "The polarisation is averaged over about 0.1 eV, and is negative since it favours the minority spin.", "The crystal's relaxation moved far from the starting structure.", "The crystal lies 16 meV per atom above another structure of this formula, one from our own calculations in space group Cmmm.", "This is the lowest state found from 39 collinear starts. The list's distances and energies, per Mn or Co atom, are from rougher runs with fewer k-points, on the structure relaxed from parallel spins. With the two compared states relaxed and with the full k-points, the best other state lies 110 meV per Mn or Co atom higher. The list leaves out further states, from +196 up."]}}